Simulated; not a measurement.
{"material": "amorphous Ba₀.₆Al₀.₄O₁.₂ on Si", "family": "amorphous insulators on silicon, germanium and other cubic channels", "design": {"channel": "Si", "host": "Ba", "guest": "Al", "share": 0.4, "nitrogen": 0}, "what": "one periodic stack of amorphous Ba₀.₆Al₀.₄O₁.₂ and Si(001), with two interfaces", "formula": "Al20Ba30O76Si88", "method": "A stack is periodic, with two abrupt interfaces on Si(001), and has no native oxide, interlayer, hydrogen or fixed charge. The insulator has just enough extra anions to take the electrons of the faces' cut bonds. The insulator was melted and quenched between the faces by the learned potential PET-MAD, with every mass set to 25 u, under restraints that keep the channel whole, its back bonds free of anions, the anions apart and the film unpolarised. Then r²SCAN relaxed it for up to about eight steps at one k-point, with the channel's inner planes held, and lined up the two sides by the potentials at their atoms. The insulator's edges are medians over 6 cells of the glass alone, which PET-MAD quenched and r²SCAN relaxed. They are from PBE0 with 1/ε∞ of exact exchange, in one snapshot of PET-MAD's zero-point and 300 K vibrations. The channel's edges are HSE06's at r²SCAN's lattice, with the valence edge raised as spin–orbit coupling raises r²SCAN's. The code is our DFT code, but for the channel's lattice and spin–orbit shift and the glass's ε∞, which are VASP's.", "check_against_measurements": {"summary": "This method failed its check, against internal photoemission from one group on 12 channels and photoemission from seven groups on silicon. Between channels, a change in the insulator's conduction edge over the channel's valence edge was 0.68 eV off (root mean square), where 0.5 was allowed and predicting no change gives 0.70. A change of insulator was 0.69 eV off for electrons, against 0.64, and 0.87 for holes, against 0.92. Without silica, both were about twice as far off as predicting no change. Against internal photoemission, the conduction edges of insulators other than silica lay 0.5 eV too low on silicon, on average, and 0.5 eV too high on germanium. Barriers for holes were 0.7 eV too high on average, and Al₂O₃'s and HfO₂'s on silicon 0.9 to 2.3 eV too high. Nine of the alloy channels weren't compared, SiGe among them. The channel's gap, which the barrier for electrons subtracts, is unchecked, as are the density, the permittivity and the bonds.", "properties": {}}, "caveats": ["The potential feels no long-range field, and it sets where the ions near the interface end up, and so the interface's dipole. Melting eight pairs again in r²SCAN moved their mean barriers by up to 0.7 eV, and the standard errors leave that out.", "A stack has a gap if r²SCAN gives it over 0.3 eV at its one k-point. The others are averaged in, and the mean is unsound if they are the majority.", "By our own rule, a cell is partly crystallised if its cations' strongest Bragg peak is over half a perfect crystal's. Glassy ones have 0.15 to 0.4 of it, and some lie between.", "The hybrid's gaps of these glasses can miss those of real films by about 2 eV either way. Silica's is 9.9 eV against a measured 8.9 (Afanas'ev and Stesmans, 2000)."], "this_stack": {"electron_barrier_ev": 1.163, "hole_barrier_ev": 3.077, "r2scan_gap_at_one_k_point_ev": 1.221}, "mean_of_all_stacks": {"electron_barrier_ev": 1.427, "hole_barrier_ev": 2.814, "percent_with_a_gap": 90.0}, "partly_crystallised": false, "strongest_bragg_peak_of_the_cations": 0.228, "mean_atom_of_the_channel_faces": {"bonds_to_insulator_anions": 2.0, "bonds_to_insulator_cations": 0.0, "bonds_along_the_face": 0.0, "share_with_under_four_bonds": 0.0}, "largest_force_left_ev_angstrom": 0.084, "quench_ps": 13.8, "structure_from_learned_potential": {"lattice_angstrom": [[10.88, 0.0, 0.0], [0.0, 10.88, 0.0], [0.0, 0.0, 35.55]], "sites_fractional": [["Si", 0.0079, 0.0174, 0.3792], ["Si", 0.2196, 0.2174, 0.3864], ["Si", 0.061, 0.5212, 0.3888], ["Si", 0.2323, 0.7551, 0.3717], ["Si", 0.5175, 0.0169, 0.386], ["Si", 0.7291, 0.2278, 0.3845], ["Si", 0.489, 0.5174, 0.3796], ["Si", 0.7154, 0.7087, 0.3838], ["Si", 0.1307, 0.3693, 0.3461], ["Si", 0.369, 0.1181, 0.3482], ["Si", 0.1101, 0.8836, 0.3379], ["Si", 0.3702, 0.6313, 0.3385], ["Si", 0.6154, 0.3724, 0.3475], ["Si", 0.8706, 0.1321, 0.3437], ["Si", 0.6213, 0.8674, 0.347], ["Si", 0.878, 0.6083, 0.3517], ["Si", 0.9994, 0.2539, 0.3064], ["Si", 0.2509, 0.0015, 0.3052], ["Si", 0.9877, 0.7412, 0.3068], ["Si", 0.248, 0.4946, 0.305], ["Si", 0.4937, 0.246, 0.3081], ["Si", 0.7483, 0.9964, 0.3074], ["Si", 0.5023, 0.7539, 0.3045], ["Si", 0.7494, 0.4948, 0.3091], ["Si", 0.125, 0.125, 0.2678], ["Si", 0.375, 0.375, 0.2678], ["Si", 0.125, 0.625, 0.2678], ["Si", 0.375, 0.875, 0.2678], ["Si", 0.625, 0.125, 0.2678], ["Si", 0.875, 0.375, 0.2678], ["Si", 0.625, 0.625, 0.2678], ["Si", 0.875, 0.875, 0.2678], ["Si", 0.0, 0.0, 0.2295], ["Si", 0.25, 0.25, 0.2295], ["Si", 0.0, 0.5, 0.2295], ["Si", 0.25, 0.75, 0.2295], ["Si", 0.5, 0.0, 0.2295], ["Si", 0.75, 0.25, 0.2295], ["Si", 0.5, 0.5, 0.2295], ["Si", 0.75, 0.75, 0.2295], ["Si", 0.125, 0.375, 0.1913], ["Si", 0.375, 0.125, 0.1913], ["Si", 0.125, 0.875, 0.1913], ["Si", 0.375, 0.625, 0.1913], ["Si", 0.625, 0.375, 0.1913], ["Si", 0.875, 0.125, 0.1913], ["Si", 0.625, 0.875, 0.1913], ["Si", 0.875, 0.625, 0.1913], ["Si", 0.0, 0.25, 0.153], ["Si", 0.25, 0.0, 0.153], ["Si", 0.0, 0.75, 0.153], ["Si", 0.25, 0.5, 0.153], ["Si", 0.5, 0.25, 0.153], ["Si", 0.75, 0.0, 0.153], ["Si", 0.5, 0.75, 0.153], ["Si", 0.75, 0.5, 0.153], ["Si", 0.125, 0.125, 0.1148], ["Si", 0.375, 0.375, 0.1148], ["Si", 0.125, 0.625, 0.1148], ["Si", 0.375, 0.875, 0.1148], ["Si", 0.625, 0.125, 0.1148], ["Si", 0.875, 0.375, 0.1148], ["Si", 0.625, 0.625, 0.1148], ["Si", 0.875, 0.875, 0.1148], ["Si", 0.0006, 0.999, 0.075], ["Si", 0.2519, 0.2516, 0.0754], ["Si", 0.0011, 0.5007, 0.0769], ["Si", 0.2535, 0.7458, 0.0753], ["Si", 0.5025, 0.003, 0.0757], ["Si", 0.7566, 0.2432, 0.0777], ["Si", 0.4986, 0.5008, 0.0751], ["Si", 0.7498, 0.7523, 0.0758], ["Si", 0.1272, 0.3788, 0.0379], ["Si", 0.3861, 0.1372, 0.0361], ["Si", 0.1276, 0.873, 0.0373], ["Si", 0.377, 0.6223, 0.0334], ["Si", 0.6371, 0.3741, 0.0418], ["Si", 0.8768, 0.1239, 0.0356], ["Si", 0.628, 0.878, 0.0367], ["Si", 0.8817, 0.6319, 0.0387], ["Si", 0.9844, 0.2732, 0.9996], ["Si", 0.277, 0.9845, 0.0037], ["Si", 0.0196, 0.732, 0.997], ["Si", 0.2253, 0.5182, 0.9953], ["Si", 0.5441, 0.2463, 0.998], ["Si", 0.7331, 0.0184, 0.9961], ["Si", 0.4872, 0.7727, 0.9977], ["Si", 0.7771, 0.4823, 0.0049], ["O", 0.053, 0.9766, 0.6202], ["Ba", 0.2448, 0.9382, 0.5791], ["O", 0.0343, 0.2299, 0.959], ["O", 0.4788, 0.3303, 0.8151], ["O", 0.1361, 0.2832, 0.8697], ["Ba", 0.8263, 0.448, 0.724], ["O", 0.6519, 0.9029, 0.8633], ["Al", 0.4498, 0.1862, 0.838], ["O", 0.7924, 0.6058, 0.6569], ["O", 0.2027, 0.0189, 0.8838], ["Al", 0.5731, 0.0138, 0.4736], ["O", 0.5488, 0.8968, 0.7969], ["O", 0.1177, 0.6219, 0.9865], ["O", 0.2956, 0.6611, 0.7908], ["Al", 0.6337, 0.298, 0.8021], ["Al", 0.5239, 0.7925, 0.5377], ["Ba", 0.8927, 0.9284, 0.5413], ["O", 0.4987, 0.9094, 0.5032], ["O", 0.4158, 0.962, 0.6407], ["Al", 0.972, 0.1184, 0.6144], ["O", 0.9793, 0.2043, 0.6576], ["O", 0.1247, 0.5171, 0.6586], ["Ba", 0.1382, 0.6499, 0.7451], ["Ba", 0.829, 0.6908, 0.8018], ["O", 0.2675, 0.1356, 0.6908], ["O", 0.4033, 0.4902, 0.4169], ["Al", 0.549, 0.7973, 0.8379], ["Ba", 0.0945, 0.228, 0.5146], ["Al", 0.3888, 0.0295, 0.687], ["O", 0.7613, 0.3521, 0.9101], ["Ba", 0.7204, 0.2472, 0.554], ["O", 0.4926, 0.9879, 0.4305], ["Ba", 0.2527, 0.8878, 0.8141], ["O", 0.3716, 0.5044, 0.6219], ["Al", 0.3247, 0.6001, 0.5122], ["O", 0.3008, 0.4568, 0.4883], ["O", 0.3562, 0.5142, 0.7021], ["O", 0.6254, 0.1207, 0.3876], ["Ba", 0.2909, 0.2453, 0.9315], ["O", 0.9401, 0.6922, 0.5714], ["O", 0.7362, 0.9853, 0.4614], ["O", 0.2939, 0.714, 0.6407], ["O", 0.7078, 0.5289, 0.9667], ["O", 0.5156, 0.11, 0.7036], ["O", 0.2962, 0.8331, 0.404], ["O", 0.9675, 0.5171, 0.7703], ["Ba", 0.4012, 0.927, 0.9146], ["Ba", 0.4009, 0.5467, 0.8475], ["Al", 0.7362, 0.4594, 0.8706], ["O", 0.4644, 0.1604, 0.8859], ["Ba", 0.6228, 0.4336, 0.4705], ["O", 0.4097, 0.7846, 0.8609], ["Ba", 0.7442, 0.736, 0.9239], ["O", 0.9649, 0.7795, 0.9579], ["Al", 0.7698, 0.1484, 0.4671], ["O", 0.3589, 0.8745, 0.7051], ["O", 0.7732, 0.2526, 0.4279], ["O", 0.1334, 0.6518, 0.3868], ["O", 0.2497, 0.7107, 0.4851], ["O", 0.3777, 0.8777, 0.9918], ["O", 0.9389, 0.8104, 0.4798], ["O", 0.2512, 0.4585, 0.9551], ["Al", 0.8438, 0.871, 0.4457], ["Ba", 0.5738, 0.4731, 0.6585], ["O", 0.6096, 0.1389, 0.8205], ["O", 0.0478, 0.0831, 0.8243], ["Ba", 0.7219, 0.6029, 0.5708], ["O", 0.3083, 0.1367, 0.8202], ["O", 0.6017, 0.6572, 0.8212], ["O", 0.8086, 0.9678, 0.7997], ["O", 0.6286, 0.1268, 0.9847], ["Al", 0.9637, 0.0107, 0.7881], ["Ba", 0.4881, 0.7056, 0.7499], ["Ba", 0.1579, 0.9096, 0.4615], ["O", 0.596, 0.5061, 0.8938], ["Ba", 0.0609, 0.0266, 0.7006], ["O", 0.1399, 0.0147, 0.524], ["O", 0.0537, 0.2294, 0.5856], ["O", 0.6678, 0.829, 0.5567], ["Ba", 0.403, 0.2794, 0.7408], ["O", 0.558, 0.7383, 0.6671], ["O", 0.6149, 0.1671, 0.4856], ["Al", 0.2792, 0.5579, 0.6615], ["O", 0.1061, 0.4736, 0.4306], ["O", 0.263, 0.2757, 0.4262], ["O", 0.7449, 0.3686, 0.8296], ["Ba", 0.9936, 0.7431, 0.6354], ["O", 0.5374, 0.7521, 0.9561], ["O", 0.1151, 0.1107, 0.3973], ["Ba", 0.0067, 0.4379, 0.9179], ["O", 0.8554, 0.5659, 0.8717], ["Al", 0.6366, 0.4268, 0.9349], ["Ba", 0.6844, 0.1334, 0.9046], ["Ba", 0.2069, 0.2853, 0.6388], ["O", 0.6041, 0.6066, 0.3967], ["O", 0.2513, 0.5985, 0.5567], ["O", 0.6542, 0.3052, 0.7538], ["Ba", 0.0211, 0.6122, 0.5083], ["O", 0.0423, 0.8797, 0.7705], ["O", 0.7005, 0.3901, 0.6091], ["O", 0.4885, 0.6452, 0.5141], ["Al", 0.7206, 0.7232, 0.6846], ["O", 0.7892, 0.8675, 0.6774], ["O", 0.7706, 0.4584, 0.5182], ["Ba", 0.6548, 0.9469, 0.6216], ["O", 0.9444, 0.948, 0.4144], ["O", 0.4323, 0.7651, 0.5789], ["O", 0.825, 0.0882, 0.596], ["Ba", 0.9218, 0.4127, 0.6238], ["O", 0.8797, 0.162, 0.5009], ["O", 0.5337, 0.3217, 0.9575], ["O", 0.9407, 0.1303, 0.7546], ["O", 0.7153, 0.6559, 0.7299], ["O", 0.884, 0.3853, 0.9891], ["O", 0.7483, 0.7609, 0.4251], ["Al", 0.3433, 0.6392, 0.5945], ["Ba", 0.0286, 0.0001, 0.9334], ["Al", 0.2667, 0.4311, 0.4411], ["O", 0.7788, 0.9763, 0.9548], ["Al", 0.6641, 0.9847, 0.8193], ["O", 0.2338, 0.0362, 0.9636], ["Ba", 0.4567, 0.7484, 0.4452], ["Al", 0.4113, 0.811, 0.6616], ["Ba", 0.7217, 0.0579, 0.7295], ["Ba", 0.978, 0.3167, 0.8091], ["Al", 0.1741, 0.1362, 0.8511]]}, "structure_after_r2scan": {"lattice_angstrom": [[10.88, 0.0, 0.0], [0.0, 10.88, 0.0], [0.0, 0.0, 35.55]], "sites_fractional": [["Si", 0.0127, 0.0208, 0.3794], ["Si", 0.2265, 0.2191, 0.3858], ["Si", 0.0667, 0.5236, 0.3888], ["Si", 0.2356, 0.7564, 0.373], ["Si", 0.5225, 0.0164, 0.3853], ["Si", 0.7332, 0.2274, 0.3839], ["Si", 0.4939, 0.5202, 0.3783], ["Si", 0.721, 0.7103, 0.3832], ["Si", 0.1345, 0.3714, 0.3462], ["Si", 0.373, 0.1172, 0.3479], ["Si", 0.1135, 0.8839, 0.3387], ["Si", 0.3712, 0.6334, 0.3385], ["Si", 0.6189, 0.3728, 0.3474], ["Si", 0.8742, 0.1327, 0.3435], ["Si", 0.6251, 0.8675, 0.3467], ["Si", 0.8815, 0.6087, 0.3514], ["Si", 0.0019, 0.2557, 0.3062], ["Si", 0.252, 0.0021, 0.3051], ["Si", 0.9903, 0.7429, 0.3069], ["Si", 0.2501, 0.4963, 0.3048], ["Si", 0.4959, 0.2465, 0.3079], ["Si", 0.75, 0.9976, 0.3071], ["Si", 0.5036, 0.7552, 0.3043], ["Si", 0.7511, 0.4964, 0.3087], ["Si", 0.125, 0.125, 0.2678], ["Si", 0.375, 0.375, 0.2678], ["Si", 0.125, 0.625, 0.2678], ["Si", 0.375, 0.875, 0.2678], ["Si", 0.625, 0.125, 0.2678], ["Si", 0.875, 0.375, 0.2678], ["Si", 0.625, 0.625, 0.2678], ["Si", 0.875, 0.875, 0.2678], ["Si", 0.0, 0.0, 0.2295], ["Si", 0.25, 0.25, 0.2295], ["Si", 0.0, 0.5, 0.2295], ["Si", 0.25, 0.75, 0.2295], ["Si", 0.5, 0.0, 0.2295], ["Si", 0.75, 0.25, 0.2295], ["Si", 0.5, 0.5, 0.2295], ["Si", 0.75, 0.75, 0.2295], ["Si", 0.125, 0.375, 0.1913], ["Si", 0.375, 0.125, 0.1913], ["Si", 0.125, 0.875, 0.1913], ["Si", 0.375, 0.625, 0.1913], ["Si", 0.625, 0.375, 0.1913], ["Si", 0.875, 0.125, 0.1913], ["Si", 0.625, 0.875, 0.1913], ["Si", 0.875, 0.625, 0.1913], ["Si", 0.0, 0.25, 0.153], ["Si", 0.25, 0.0, 0.153], ["Si", 0.0, 0.75, 0.153], ["Si", 0.25, 0.5, 0.153], ["Si", 0.5, 0.25, 0.153], ["Si", 0.75, 0.0, 0.153], ["Si", 0.5, 0.75, 0.153], ["Si", 0.75, 0.5, 0.153], ["Si", 0.125, 0.125, 0.1148], ["Si", 0.375, 0.375, 0.1148], ["Si", 0.125, 0.625, 0.1148], ["Si", 0.375, 0.875, 0.1148], ["Si", 0.625, 0.125, 0.1148], ["Si", 0.875, 0.375, 0.1148], ["Si", 0.625, 0.625, 0.1148], ["Si", 0.875, 0.875, 0.1148], ["Si", 0.9989, 0.9996, 0.0756], ["Si", 0.2501, 0.2528, 0.0758], ["Si", 0.0002, 0.5007, 0.0771], ["Si", 0.2518, 0.746, 0.0754], ["Si", 0.5014, 0.0034, 0.076], ["Si", 0.7551, 0.2439, 0.078], ["Si", 0.4963, 0.5023, 0.0755], ["Si", 0.7482, 0.7533, 0.0763], ["Si", 0.125, 0.3781, 0.038], ["Si", 0.3817, 0.1366, 0.037], ["Si", 0.1227, 0.8721, 0.0381], ["Si", 0.3737, 0.6218, 0.0335], ["Si", 0.6328, 0.3743, 0.0428], ["Si", 0.8737, 0.1231, 0.0361], ["Si", 0.625, 0.877, 0.0371], ["Si", 0.8775, 0.631, 0.0395], ["Si", 0.98, 0.2733, 0.0007], ["Si", 0.2708, 0.9846, 0.005], ["Si", 0.0144, 0.7306, 0.998], ["Si", 0.2211, 0.5186, 0.9957], ["Si", 0.5381, 0.2445, 0.0001], ["Si", 0.7281, 0.0184, 0.9972], ["Si", 0.4813, 0.774, 0.9985], ["Si", 0.7719, 0.4817, 0.0059], ["O", 0.0482, 0.9782, 0.6233], ["Ba", 0.2425, 0.9586, 0.5825], ["O", 0.028, 0.2314, 0.9596], ["O", 0.463, 0.3251, 0.8169], ["O", 0.1182, 0.2766, 0.8705], ["Ba", 0.8076, 0.4443, 0.7253], ["O", 0.6358, 0.8953, 0.864], ["Al", 0.4326, 0.1803, 0.8394], ["O", 0.7864, 0.6025, 0.6602], ["O", 0.1851, 0.0105, 0.8843], ["Al", 0.5758, 0.0152, 0.4725], ["O", 0.5315, 0.892, 0.798], ["O", 0.1139, 0.6227, 0.987], ["O", 0.279, 0.6529, 0.7907], ["Al", 0.6183, 0.2926, 0.8047], ["Al", 0.5197, 0.8019, 0.5385], ["Ba", 0.8945, 0.9321, 0.5409], ["O", 0.4995, 0.9169, 0.5035], ["O", 0.4155, 0.9693, 0.6418], ["Al", 0.9719, 0.1218, 0.6156], ["O", 0.9746, 0.2115, 0.6582], ["O", 0.1173, 0.5297, 0.6601], ["Ba", 0.1198, 0.6426, 0.7449], ["Ba", 0.812, 0.6878, 0.8028], ["O", 0.2599, 0.138, 0.6926], ["O", 0.4091, 0.4922, 0.4159], ["Al", 0.5318, 0.7912, 0.8386], ["Ba", 0.0899, 0.2316, 0.5161], ["Al", 0.384, 0.0352, 0.688], ["O", 0.7487, 0.3503, 0.9123], ["Ba", 0.7111, 0.2449, 0.5527], ["O", 0.496, 0.9859, 0.4298], ["Ba", 0.2385, 0.8835, 0.8134], ["O", 0.3622, 0.5138, 0.6214], ["Al", 0.3311, 0.6031, 0.5118], ["O", 0.3123, 0.4602, 0.4872], ["O", 0.3496, 0.5185, 0.7017], ["O", 0.6291, 0.1213, 0.3888], ["Ba", 0.2764, 0.2444, 0.9329], ["O", 0.9383, 0.686, 0.5715], ["O", 0.7396, 0.9843, 0.4617], ["O", 0.289, 0.7234, 0.6409], ["O", 0.6999, 0.5274, 0.9679], ["O", 0.5086, 0.1194, 0.7042], ["O", 0.3018, 0.8329, 0.4055], ["O", 0.9512, 0.5107, 0.7714], ["Ba", 0.3829, 0.9213, 0.9151], ["Ba", 0.3867, 0.541, 0.8493], ["Al", 0.7219, 0.4565, 0.8727], ["O", 0.4475, 0.1536, 0.8872], ["Ba", 0.6168, 0.4177, 0.4652], ["O", 0.3914, 0.7783, 0.8609], ["Ba", 0.7343, 0.7374, 0.9254], ["O", 0.9556, 0.7761, 0.959], ["Al", 0.7739, 0.1475, 0.4667], ["O", 0.3569, 0.8797, 0.7058], ["O", 0.7813, 0.251, 0.4273], ["O", 0.1331, 0.6582, 0.3894], ["O", 0.2551, 0.7131, 0.4847], ["O", 0.3721, 0.879, 0.9926], ["O", 0.9446, 0.8133, 0.48], ["O", 0.246, 0.4609, 0.9548], ["Al", 0.8497, 0.8727, 0.4454], ["Ba", 0.5679, 0.4806, 0.655], ["O", 0.5933, 0.1332, 0.8221], ["O", 0.0311, 0.076, 0.8252], ["Ba", 0.7184, 0.601, 0.563], ["O", 0.2917, 0.1304, 0.8214], ["O", 0.5838, 0.6511, 0.8217], ["O", 0.7921, 0.9623, 0.8007], ["O", 0.6236, 0.1267, 0.9862], ["Al", 0.9479, 0.004, 0.789], ["Ba", 0.4729, 0.6991, 0.7503], ["Ba", 0.1659, 0.9154, 0.4615], ["O", 0.5814, 0.5025, 0.8956], ["Ba", 0.0523, 0.0278, 0.7016], ["O", 0.1366, 0.0179, 0.525], ["O", 0.0653, 0.2252, 0.5875], ["O", 0.6641, 0.8335, 0.5582], ["Ba", 0.3968, 0.2858, 0.7416], ["O", 0.5528, 0.7415, 0.6677], ["O", 0.6171, 0.1689, 0.4837], ["Al", 0.2729, 0.5676, 0.6614], ["O", 0.1135, 0.4732, 0.4305], ["O", 0.2732, 0.2761, 0.4257], ["O", 0.7288, 0.3626, 0.8324], ["Ba", 0.9859, 0.7431, 0.6358], ["O", 0.5282, 0.752, 0.9564], ["O", 0.1204, 0.1141, 0.3972], ["Ba", 0.9924, 0.4401, 0.92], ["O", 0.8399, 0.5645, 0.8732], ["Al", 0.6239, 0.4255, 0.9369], ["Ba", 0.6686, 0.1319, 0.906], ["Ba", 0.2004, 0.2931, 0.6425], ["O", 0.6086, 0.6092, 0.3957], ["O", 0.2517, 0.5998, 0.5554], ["O", 0.6409, 0.3022, 0.7566], ["Ba", 0.0359, 0.6183, 0.5074], ["O", 0.0266, 0.8729, 0.7713], ["O", 0.6965, 0.4003, 0.6055], ["O", 0.4917, 0.6525, 0.5158], ["Al", 0.7137, 0.7229, 0.6865], ["O", 0.7852, 0.8658, 0.6789], ["O", 0.7586, 0.4419, 0.5149], ["Ba", 0.6559, 0.9476, 0.6222], ["O", 0.9506, 0.9545, 0.4156], ["O", 0.4213, 0.7785, 0.5786], ["O", 0.826, 0.0937, 0.5961], ["Ba", 0.9149, 0.4198, 0.6232], ["O", 0.8782, 0.1591, 0.5025], ["O", 0.5224, 0.3194, 0.9596], ["O", 0.9261, 0.124, 0.7554], ["O", 0.7025, 0.6576, 0.7319], ["O", 0.8797, 0.386, 0.9902], ["O", 0.756, 0.762, 0.4246], ["Al", 0.3363, 0.6492, 0.5937], ["Ba", 0.0166, 0.9993, 0.9359], ["Al", 0.2739, 0.4318, 0.4403], ["O", 0.7707, 0.976, 0.9555], ["Al", 0.6475, 0.9789, 0.8205], ["O", 0.2244, 0.0359, 0.9651], ["Ba", 0.4657, 0.7475, 0.4451], ["Al", 0.4082, 0.8177, 0.662], ["Ba", 0.7086, 0.0532, 0.7309], ["Ba", 0.9598, 0.3097, 0.8109], ["Al", 0.157, 0.1292, 0.8522]]}, "definitions": "The barrier for holes is the channel's valence edge less the insulator's, and that for electrons is the insulator's conduction edge less the channel's. By our own rule, the glass's valence edge passes over one filled level for every 20 anions, which in oxides usually puts it 0.2 to 0.7 eV under the highest, and with nitrogen can put it further. Its conduction edge passes over up to as many empty levels that are spread over fewer than ten atoms.", "run_times": ["r²SCAN and HSE06 on the channel's crystal in our DFT code (8 atoms): 26 s on 16 vCPUs (Intel Xeon).", "melt, quench and vibrations of the glass with PET-MAD, 6 runs (99 atoms): 1,309 to 2,111 s each on 4 vCPUs (AMD EPYC).", "r²SCAN relaxation of the glass in our DFT code, 6 runs (99 atoms): 98 to 584 s each on 16 vCPUs (AMD EPYC).", "levels of the glass in our DFT code, once with HSE06 and twice with dielectric-dependent PBE0, 6 runs (99 atoms): 202 to 371 s each on 16 vCPUs (AMD EPYC).", "melt and quench of the insulator on the channel with PET-MAD, 10 runs (214 atoms): 569 to 1,355 s each on 16 vCPUs (AMD EPYC, Intel Xeon).", "r²SCAN relaxation of the stack in our DFT code, 10 runs (214 atoms): 150 to 335 s each on 16 vCPUs (AMD EPYC, Intel Xeon)."]}